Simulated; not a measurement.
{"formula": "Y3Sc7Ir4", "space_group": "C2/m", "property": "magnetic ground state among collinear orders", "method": {"name": "r²SCAN", "program": "dft", "known_error": "On metals with no moment on V to Ni or in an f shell in our tests, it told rightly whether a magnet has a net moment or is an antiferromagnet in 4 of 7, gave moments to 7 of 18 that have no magnetic order, and made weak magnets' moments several times too large. Its competing phases and elements may have used any of our builds. Put on one zero, their energies agreed within 0.13 meV per atom in nine of ten, but about one magnetic run in fifty ended in another state."}, "notes": ["The moments are spins alone, and a site's is that within a sphere whose radius is about 0.4 of its atom's shortest bond.", "A label such as Sc1 counts that element's sites, in the structure's order.", "The values with spin–orbit coupling rest on a further run, with no atom moved and the spins started along c. All the others leave it out.", "r²SCAN can give a metal moments that are too large, or that the real one lacks, and can choose the wrong order."], "caution": "Some of these results are doubtful; see the notes after them.", "structure": {"cell": {"a": 16.515, "b": 4.341, "c": 10.682, "beta": 125.67}, "sites": [["Y", "2a", 0, 0, 0], ["Y", "4i", 0.3047, 0, 0.2979], ["Sc", "2c", 0, 0, 0.5], ["Sc", "4i", 0.1655, 0, 0.4175], ["Sc", "4i", 0.3093, 0, 0.9728], ["Sc", "4i", 0.4913, 0, 0.7183], ["Ir", "4i", 0.104, 0, 0.8399], ["Ir", "4i", 0.32, 0, 0.717]], "relaxed_in": "r²SCAN", "starting_structure": "a calculated one from the Alexandria database"}, "values": {"magnetic_order": "antiferromagnetic", "kind_of_order_is_decided_in_this_method": true, "net_moment_μB_per_formula_unit": 0.0, "site_moments_μB": {"Sc1": [0.4, -0.4], "Sc2": [0.08, -0.08]}, "with_spin_orbit": {"sizes_of_spin_moments_μB": {"Sc": {"from": 0.0, "to": 0.39}}}, "without_it_on_the_same_k_points": {"sizes_of_spin_moments_μB": {"Sc": {"from": 0.01, "to": 0.4}}}, "list_of_orders": [{"order": "the ground state's order (spins opposed in all of the Sc1–Sc1 pairs at 4.37 Å, half at 8.53 Å and half at 9.09 Å)", "energy_meV_per_magnetic_atom": -8.0}, {"order": "spins opposed in none of the Sc1–Sc1 pairs at 4.37 Å, all at 8.53 Å and none at 9.09 Å (0.3 μB on Sc)", "energy_meV_per_magnetic_atom": -3.2}, {"order": "parallel spins (0.3 μB on Sc)", "energy_meV_per_magnetic_atom": 0}, {"order": "spins opposed in none of the Sc1–Sc1 pairs at 4.37 Å, all at 8.53 Å and all at 9.09 Å (0.3 μB on Sc)", "energy_meV_per_magnetic_atom": 1.8}]}, "ground_state": {"method": "r²SCAN", "program": "dft", "energy_above_hull_meV_per_atom": 107}, "notes_on_the_results": {"notes": ["By their coarse meshes of k-points, the list's energies can be several meV off.", "Spins are opposed in all of the Sc1–Sc1 pairs at 4.34 Å. The spins form alternating (1 1 −1) layers, 4.0 Å apart.", "This is the lowest state found from six collinear starts. The list's distances and energies, per magnetic atom, are from rougher runs with fewer k-points, on the structure relaxed from parallel spins. With the two compared states relaxed and with the full k-points, this state lies 12.8 meV per magnetic atom below parallel spins. The list leaves out further states, from +6.8 up. The atoms that count as magnetic here are 1/7 of the Sc."]}}